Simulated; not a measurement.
{"step": "chain-C6* → 2 CCC*", "abbreviations": {"chain-C6": "a chain of bare carbon atoms, C6"}, "face": "CsCl-type RuSi(110)", "about": "Part of a survey of atoms and small clusters of C, B, Si and P, some with N or O, which a precursor or co-reactant might leave in the thermal atomic layer deposition of RuSi on itself. The slab was cut from the crystal at rev-vdW-DF2's lattice (a = 2.931 Å), and is 6.3 Å thick, with its lowest 50% of atoms held and Ru and Si outermost. In rev-vdW-DF2 it had the lowest surface energy of 8 endings of 5 low-index faces that aren't polar, each in its smallest cell, at chemical potentials midway between those of the film's equilibria with its two neighbouring solids. In rev-vdW-DF2's tests of this slab with Cl, CO and an adatom, a finer k-mesh than the energies' moved an energy of adsorption by up to 0.03 eV (1.5%), a wider cell (where the site was the same) by 0.02 eV (1.1%), and more held layers by 0.04 eV (2.2%), where the percentages are of those energies' mean size. The film is taken to be this form of the crystal, though it may grow in another, or be amorphous.", "method": "Plane-wave PAW DFT in our DFT code. rev-vdW-DF2 made the structures and vibrations, from starts that learned potentials proposed, and r²SCAN+rVV10, optB88-vdW and RPBE are single points on those structures. optB88-vdW is close kin to rev-vdW-DF2, so their agreement shows little, and RPBE has no dispersion, so it binds large fragments too weakly. A star marks what is adsorbed. Each fragment is alone in its cell on a clean face, where a film that grows is crowded and rough. Energies are electronic, with no zero-point energy unless they say so. The slab is Ru32Si32, with its lowest 32 atoms held, in a cell of 0.97 nm² by 22.5 Å, with a dipole correction. Its k-mesh is 2×2 shifted for structures and 3×3 for energies, which are extrapolated from a Gaussian smearing of 0.2 eV. Each energy had a search for lower electronic states. rev-vdW-DF2's also tested for a magnet, and the other methods have spin only where it found one. Wavenumbers are with the slab held still, so by the reduced mass the stretch of a bond to one of its atoms is too low, by up to about half where that atom is much the lighter. Reactants and products are each at their lowest found, and apart, from runs that aren't among those timed here. Atoms count as bonded within 1.22 times the sum of their covalent radii plus 0.1 Å, and hollows of different stacking aren't told apart.", "search": "The learned potential PET-MAD began 18 scans and 40 guesses with the bonds half made, and refined the lowest, which it also tried at 24 other places. Another learned potential climbed from 32 copies of the lowest tops. DFT tried 1 of the lowest paths, and a lower one may exist. Moves between sites and conformers are taken to be faster than the step. One calculator jumped between all these structures, which is the likely cause of any warning on its trajectory's energy.", "known_errors": ["Against 15 barriers of small molecules on Ru, Rh, Ir and NiAl, derived from measurements (three are those of functionals that match molecular beams, one of them RPBE), the mean absolute error was 0.41 eV (46% of the mean size) in rev-vdW-DF2, 0.50 (55%) in r²SCAN+rVV10, 0.35 (39%) in optB88-vdW and 0.16 (18%) in RPBE. On average rev-vdW-DF2 put the 7 from the gas 0.56 eV (77%) too low, the 5 splittings on the surface 0.29 eV (31%) too low and the 3 recombinations 0.28 eV (22%) too high. In rev-vdW-DF2, 29 differences between them of over 0.2 eV (0.87 on average) were 58% off, and 86% had the right sign. So rev-vdW-DF2 missed our pass mark (0.2 eV and 25%, with differences under 50% off and 85% right in sign). RPBE met it. Trends between faces are barely tested. No measured case had a halogen, a precursor or a large ligand, or was on Mo or a silicide.", "No measured case had B, Si, P, a bare cluster or a C–C scission, and the error in an energy of formation grows with each atom.", "A random 162 steps were searched again on PET-MAD alone, about three times as hard and from another seed. In rev-vdW-DF2 its top was over 0.1 eV lower (about 14% of a typical barrier) in 24, and that much higher in 11. Only 10 of the lower ones were converged saddles that lead to the products, and those were at most 0.5 eV lower.", "As a test of the program alone, VASP made r²SCAN+rVV10 single points on the same structures for 1099 steps of smaller fragments without spin. Its barriers differed from our DFT code's by a mean 0.004 eV (0.6% of their mean size), and by at most 0.03."], "outcome": "The top is a saddle that was converged on DFT's forces, with a negative curvature along its mode. DFT relaxations from its two sides gave the structures before and after it. Those could stop at 0.05 eV/Å, so either may be a shelf and no true minimum.", "top_above_the_reactants_eV": {"rev-vdW-DF2": 1.69, "r²SCAN+rVV10": 1.47, "optB88-vdW": 1.83, "RPBE": 1.87, "range": "0.40 eV, 23% of their mean size (0.36 eV without RPBE)"}, "reaction_energy_eV": {"rev-vdW-DF2": 0.71, "r²SCAN+rVV10": 0.48, "optB88-vdW": 0.88, "RPBE": 0.97, "range": "0.49 eV, 64% of their mean size (0.40 eV without RPBE)", "signs": "agree"}, "rates": {"about": "By transition-state theory, at kT/h over the highest in free energy of the top and the two sides, with no tunnelling, diffusion or count of equivalent paths. Where two fragments meet, a constant is per site, and is to be multiplied by both coverages. The adsorbate's atoms vibrate harmonically on a rigid slab, with imaginary modes and those under 50 cm⁻¹ raised to that, which understates the entropy of what is loosely bound.", "°C": [200, 300, 400], "forward": {"rev-vdW-DF2_zero_point_change_to_the_top_eV": -0.05, "rev-vdW-DF2_prefactor_over_the_top_at_300_°C_per_s": "3.1e+12", "log10_rate_constant_per_s": {"rev-vdW-DF2": [-4.9, -1.9, 0.3], "r²SCAN+rVV10": [-2.7, 0.0, 1.9], "optB88-vdW": [-6.5, -3.2, -0.8], "RPBE": [-6.9, -3.5, -1.1], "range": [4.2, 3.5, 3.0], "range_without_RPBE": [3.8, 3.2, 2.7]}}, "backward": {"rev-vdW-DF2_zero_point_change_to_the_top_eV": -0.03, "rev-vdW-DF2_prefactor_over_the_top_at_300_°C_per_s": "1.8e+13", "log10_rate_constant_per_s": {"rev-vdW-DF2": [3.1, 4.9, 6.2], "r²SCAN+rVV10": [2.9, 4.8, 6.1], "optB88-vdW": [3.4, 5.2, 6.4], "RPBE": [4.0, 5.6, 6.8], "range": [1.1, 0.8, 0.7], "range_without_RPBE": [0.5, 0.4, 0.3]}}}, "in_rev-vdW-DF2": {"apart": {"chain-C6*": "C to 2 Ru and 1 Si (×2); C to 1 Ru (×2)", "CCC*": "C to 2 Ru and 1 Si (×2); C to 1 Ru"}, "along_the_path": {"before": {"eV_against_the_top_on_the_structures_mesh": -0.9, "parting_C3–C4_Å": 1.49, "bonded": "C to 2 Ru and 1 Si (×2); C to 1 Ru (×2); C to 1 Ru and 1 Si (×2)"}, "top": {"eV_against_the_top_on_the_structures_mesh": 0.0, "parting_C3–C4_Å": 2.1, "bonded": "C to 2 Ru and 1 Si (×2); C to 2 Ru (×2); C to 1 Ru and 1 Si (×2)"}, "after": {"eV_against_the_top_on_the_structures_mesh": -0.73, "parting_C3–C4_Å": 3.15, "bonded": "C to 2 Ru and 1 Si (×4); C to 2 Ru (×2)"}}, "at_the_top": {"bonds_to_the_slab_Å": {"C1–Si(s)": [1.83], "C1–Ru(s)": [2.22, 2.25], "C2–Ru(s)": [2.19, 2.45], "C3–Si(s)": [1.85], "C3–Ru(s)": [2.31], "C4–Si(s)": [1.85], "C4–Ru(s)": [2.31], "C5–Ru(s)": [2.19, 2.44], "C6–Si(s)": [1.83], "C6–Ru(s)": [2.21, 2.25]}, "own_bonds_Å": {"C1–C2": 1.33, "C2–C3": 1.35, "C4–C5": 1.35, "C5–C6": 1.33}, "bader_charge_e": -3.59, "bader_charges_e": {"C1": -0.86, "C2": -0.29, "C3": -0.64, "C4": -0.64, "C5": -0.29, "C6": -0.86}, "work_function_eV": {"clean": 5.14, "with_it": 5.06}, "d_band_centre_of_the_bonded_atoms_when_clean_eV": -1.33, "largest_move_of_a_slab_atom_Å": 0.34, "wavenumbers_cm-1": "282i 236 255 301 315 315 332 337 426 432 493 496 561 577 1158 1210 1594 1644", "structure_Å": "C1 0.00 0.00 1.29; C2 0.82 -0.96 1.70; C3 1.62 -2.00 1.41; C4 1.63 -4.10 1.41; C5 2.43 -5.14 1.70; C6 3.25 -6.10 1.29; Si(s) -1.18 0.72 0.09; Ru(s) 1.66 0.45 -0.11; Ru(s) -0.05 -1.72 -0.16; Si(s) 2.75 -2.00 -0.06; Si(s) 0.50 -4.10 -0.06; Ru(s) 3.30 -4.38 -0.16; Ru(s) 1.60 -6.55 -0.11; Si(s) 4.43 -6.82 0.09"}}, "run_times": ["a search for a fragment's poses with the learned potential PET-MAD (70 atoms): 269 s on 16 vCPUs (AMD EPYC).", "a search for a step's saddles with the learned potential PET-MAD (70 atoms): 964 s on 16 vCPUs (Intel Xeon).", "rev-vdW-DF2 search for a saddle and its ends in our DFT code, with the learned potential PET-MAD choosing the steps (70 atoms): 269 s on 16 vCPUs (AMD EPYC).", "rev-vdW-DF2 relaxation of a slab in our DFT code (64 atoms): 22 s on 16 vCPUs (AMD EPYC).", "rev-vdW-DF2 single point on a slab in our DFT code, with a search for lower electronic states, 3 runs (64 to 70 atoms): 13 to 222 s each on 16 vCPUs (AMD EPYC).", "r²SCAN+rVV10 single point on a slab in our DFT code, with a search for lower electronic states, 2 runs (64 to 70 atoms): 57 to 125 s each on 16 vCPUs (AMD EPYC, Intel Xeon).", "optB88-vdW single point on a slab in our DFT code, with a search for lower electronic states, 2 runs (64 to 70 atoms): 25 to 34 s each on 16 vCPUs (AMD EPYC).", "RPBE single point on a slab in our DFT code, with a search for lower electronic states, 2 runs (64 to 70 atoms): 15 to 151 s each on 16 vCPUs (AMD EPYC, Intel Xeon).", "searches for saddles and their ends with a learned potential, and not DFT (70 atoms): 5 s on one shared H100.", "rev-vdW-DF2 force constants of an adsorbate by finite differences in our DFT code (70 atoms): 301 s on 16 vCPUs (AMD EPYC)."]}